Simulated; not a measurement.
{"formula": "Ca2ZnPtO6", "space_group": "P2_1/c", "property": "Bader charges", "method": {"name": "r²SCAN, with Bader's analysis of the density", "program": "our DFT code", "known_error": "In our tests on over 100 crystals, our DFT code's and VASP's mean charges of an element differed by 0.01 e in the median, and by about 0.3 e at most, in perchlorates, where our DFT code's match a calculation with all the electrons."}, "notes": ["A Bader charge is not an oxidation state: in a salt it's usually smaller, and in an alloy it also counts how the atoms share the space.", "Our own script averages the atoms' charges, and gives any maximum of the density on a bond between two like atoms of a non-metal or metalloid to those atoms.", "Electrons between the atoms, as in an electride, count as an atom's unless the density has a maximum there.", "The values leave out spin–orbit coupling.", "The remaining notes are on the crystal's structure and ground state.", "Without a U, r²SCAN can turn an insulating oxide or halide with moments into a metal.", "The magnetic orders were compared without spin–orbit coupling, which is strong on Pt, and can change which is lowest.", "r²SCAN can give a metal moments that are too large, or that the real one lacks, and can choose the wrong order."], "caution": "The crystal's structure or ground state is in some doubt; see the notes after the results.", "structure": {"cell": {"a": 5.393, "b": 5.614, "c": 9.351, "beta": 125.09}, "sites": [["Ca", "4e", 0.233, 0.0631, 0.7482], ["Zn", "2a", 0, 0, 0], ["Pt", "2d", 0.5, 0, 0.5], ["O", "4e", 0.1554, 0.1922, 0.4512], ["O", "4e", 0.2603, 0.7094, 0.4469], ["O", "4e", 0.354, 0.0313, 0.2547]], "relaxed_in": "r²SCAN", "starting_structure": "a calculated one from the Alexandria database"}, "values": {"mean_charges_e": {"Ca": 1.61, "Zn": 1.42, "Pt": 1.9, "O": -1.09}, "mean_basin_volumes_Å3": {"Ca": 11.2, "Zn": 8.3, "Pt": 11.2, "O": 12.3}}, "ground_state": {"method": "r²SCAN", "program": "our DFT code", "energy_above_hull_meV_per_atom": 78, "magnetic_order": "ferromagnetic"}, "notes_on_the_results": {"notes": ["The remaining notes are on the crystal's structure and ground state.", "By the formula's charges, its Pt has four 5d electrons, and in an octahedron spin–orbit coupling usually leaves such an ion with no moment (J = 0). So the real crystal may well have no moments on Pt, and no order of them. In our tests K₂OsBr₆ and Ba₂YIrO₆ kept their moments even with the coupling, though both are really non-magnetic (Warzanowski et al., doi:10.1103/PhysRevB.108.125120, 2023; and Hammerath et al., arXiv:1707.06027, 2017).", "Spin–orbit coupling takes the ground state's largest spin moment from 0.56 to 0.37 μB."]}, "run_times": {"this_property": ["Our DFT code, r²SCAN single point with Bader charges (20 atoms, 504 k-points, spin-polarised): 80 s on 16 vCPUs (AMD EPYC)."]}}